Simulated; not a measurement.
{"formula": "Sm3Rh4Ge13", "space_group": "Pm-3n", "property": "electric field gradients and quadrupole couplings", "method": {"name": "r²SCAN", "program": "our DFT code", "known_error": "In our tests on 74 crystals, 83 quadrupole couplings of various elements lay typically 10% from the measured ones, and within 25% four times in five, though small ones can be far off."}, "notes": ["The gradients are for atoms at rest. Vzz is the tensor's principal value of largest size. A coupling is the size of eQVzz/h, for the isotope's tabulated quadrupole moment Q (Stone, IAEA, INDC(NDS)-0833, 2021). A site's number counts its element's sites in the structure's order.", "In our tests on five metals of lanthanides with 4f in the core, each relaxed in both codes, our DFT code's and VASP's gradients at atoms other than the lanthanide and Pt differed by up to a quarter, and small ones and their asymmetries by more.", "Any hyperfine field from the 4f moments of Sm is left out.", "The remaining notes are on the crystal's structure and ground state.", "Sm is calculated as trivalent, with its 4f electrons held in the core, so their moment and levels are left out. Its PAW file is pslibrary's, regenerated with an added f projector that was set by agreement with VASP."], "caution": "Some of these results are doubtful; see the notes after them.", "values": {"sites": {"Sm": {"Vzz_1e21_V_per_m2": null}, "Rh": {"Vzz_1e21_V_per_m2": 3.32, "asymmetry": 0.0}, "Ge1": {"Vzz_1e21_V_per_m2": 0.0}, "Ge2": {"Vzz_1e21_V_per_m2": 13.8, "asymmetry": 0.68, "Vzz_axis": "at 89° to its shortest bond (to Rh)", "isotope": "73Ge", "quadrupole_coupling_size_MHz": 65.4, "highest_NQR_line_MHz": 10.5}}}, "structure": {"cell": {"a": 9.02}, "sites": [["Sm", "6c", 0.25, 0, 0.5], ["Rh", "8e", 0.25, 0.25, 0.25], ["Ge", "2a", 0, 0, 0], ["Ge", "24k", 0, 0.1465, 0.3053]], "relaxed_in": "r²SCAN", "starting_structure": "a calculated one from the Materials Project"}, "ground_state": {"method": "r²SCAN", "program": "our DFT code", "energy_above_hull_meV_per_atom": 84, "magnetic_order_without_4f_moments": "none"}, "notes_on_the_results": {"notes": ["In 10²¹ V/m², Vzz comes out as +11.8 (asymmetry 0.00) at Sm. That isn't given as a value, since the 4f electrons are frozen as a round shell, which leaves out their own gradient.", "By Löwdin's projections, Ge2's p orbital along the axis of Vzz holds 0.75 electrons, and the two across it 0.95 each on average. These counts move charge from anions to cations, so they compare only between sites with like neighbours, and to about 0.03 electron. In our tests an imbalance of under 0.2 electron followed the gradient poorly.", "At Rh, a coarser mesh of k-points may change the gradient by up to a quarter, or by 0.04 × 10²¹ V/m² where it is small."]}, "run_times": {"this_property": ["Our DFT code, r²SCAN single point with electric field gradients, 2 runs (40 atoms): 20 s (5×5×5 k-mesh) and 52 s (128 k-points) on 16 vCPUs (Intel Xeon).", "Our DFT code, r²SCAN single point (40 atoms, 128 k-points): 29 s on 16 vCPUs (AMD EPYC).", "Together these used 27 vCPU-minutes."]}}